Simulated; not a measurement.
{"formula": "ScNbFe2", "space_group": "Fm-3m", "property": "magnetic ground state among collinear orders", "method": {"name": "r²SCAN", "program": "dft", "known_error": "On metals of V to Ni other than oxides and halides in our tests, it told rightly whether a magnet has a net moment or is an antiferromagnet in 82 of 96, made strong magnets' net moments 14% too large on average, and gave moments to 13 of 22 that have no magnetic order. Its competing phases and elements may have used any of our builds. Put on one zero, their energies agreed within 0.13 meV per atom in nine of ten, but about one magnetic run in fifty ended in another state."}, "notes": ["The moments are spins alone, and a site's is that within a sphere whose radius is about 0.4 of its atom's shortest bond.", "r²SCAN puts the magnetic metals Cr, Fe and Co too low in energy beside many of their compounds, so one that has been made can seem unstable, most of all where that element is among its competing phases.", "Plain r²SCAN's moments in the antiferromagnetic metals that we tested were about right where the measured ones are large, but 1 to 2 μB too high where those are about 2 μB or less. Plain r²SCAN also gives moments, small or large, to many metals that have no magnetic order."], "caution": "Some of these results are doubtful; see the notes after them.", "structure": {"cell": {"a": 6.2}, "sites": [["Sc", "4a", 0, 0, 0], ["Nb", "4b", 0.5, 0.5, 0.5], ["Fe", "8c", 0.25, 0.25, 0.25]], "relaxed_in": "r²SCAN", "starting_structure": "a calculated one from the Alexandria database"}, "values": {"magnetic_order": "antiferromagnetic", "kind_of_order_is_decided_in_this_method": true, "net_moment_μB_per_formula_unit": 0.0, "site_moments_μB": {"Fe": [1.78, -1.78]}, "list_of_orders": [{"order": "the ground state's order (spins opposed in 1/3 of the Fe–Fe pairs at 3.06 Å)", "energy_meV_per_magnetic_atom": -39}, {"order": "no moments", "energy_meV_per_magnetic_atom": 0}]}, "ground_state": {"method": "r²SCAN", "program": "dft", "energy_above_hull_meV_per_atom": 173}, "notes_on_the_results": {"notes": ["By their coarse meshes of k-points, the list's energies can be several meV off.", "Spins are opposed in 1/3 of the Fe–Fe pairs at 3.10 Å and in 2/3 at 4.38 Å. The spins form alternating (100) layers, 3.1 Å apart.", "This is the lowest state found from 13 collinear starts. The list's distances and energies, per Fe, are from rougher runs with fewer k-points, on the structure relaxed from parallel spins. With the two compared states relaxed and with the full k-points, this state lies 60 meV per Fe below the state without moments.", "In its magnetic order, a distortion strains the crystal by up to 0.6%, which is averaged out in the structure that is given."]}}